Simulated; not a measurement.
{"formula": "Sr2AgSn", "space_group": "P4/mmm", "property": "plasma frequency and Fermi velocity", "method": {"name": "r²SCAN", "program": "The DFT code and BoltzTraP2 26.3.1", "known_error": "In our tests on 28 metals, its plasma frequencies missed the measured ones by 13% in the median and were mostly too high, most of all in the magnets Fe and FeSn, at 1.7 and 2.6 times the measured."}, "notes": ["BoltzTraP2 interpolated the bands from 165 irreducible k-points. The sums over the Fermi surface are at 300 K, without spin–orbit coupling. The plasma frequency is Drude's, unscreened. All electrons are taken to have one mean free path λ, which isn't calculated. Correlations that make electrons heavier are left out."], "values": {"plasma_frequency_eV": 4.66, "rms_fermi_velocity_1e5_m_per_s": 8.15, "resistivity_times_mean_free_path_1e-16_ohm_m2": 19.4, "lowest_plasma_frequency_eV": 2.45, "highest_plasma_frequency_eV": 5.43, "resistivity_times_mean_free_path_along_best_axis_1e-16_ohm_m2": 14.2, "resistivity_times_mean_free_path_along_worst_axis_1e-16_ohm_m2": 73.5}, "structure": {"cell": {"a": 3.862, "c": 8.362}, "sites": [["Sr", "2g", 0, 0, 0.2417], ["Ag", "1c", 0.5, 0.5, 0], ["Sn", "1d", 0.5, 0.5, 0.5]], "relaxed_in": "r²SCAN", "starting_structure": "a calculated one from the Alexandria database"}, "ground_state": {"method": "r²SCAN", "program": "dft", "energy_above_hull_meV_per_atom": 114, "magnetic_order": "none"}, "notes_on_the_results": {"notes": ["The plasma frequency is 5.43 eV in the ab plane and 2.45 along c, with a root mean square of 4.66. On their own k-mesh, these sums have 0.39 states per eV and atom at the Fermi level.", "The resistivity times λ is 14.2 × 10⁻¹⁶ Ω m² in the ab plane and 73.5 along c, with a harmonic mean of 19.4.", "The remaining notes are on the crystal's structure and ground state.", "Another structure of this formula, one built by analogy with a form of Ca₂AgSn, in space group Fm-3m, lies 49 meV per atom below the crystal."]}, "run_times": {"this_property": ["r²SCAN single point with band energies, 3 runs (4 atoms, 384 k-points): from 12 s (bands at 165 k-points) to 24 s (bands at 320 k-points) on 4 vCPUs (Intel Xeon), summing to 51 s.", "BoltzTraP2, band interpolation and Boltzmann transport, 2 runs (4 atoms, 4 bands): 8 s (72 irreducible k-points) and 8 s (165 irreducible k-points) on 4 vCPUs (AMD EPYC).", "Together these used 4.5 vCPU-minutes."]}}